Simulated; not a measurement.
{"material": "Fm-3m Al(111) on Fd-3m SrPd₂(111)", "family": "joints between two conductors", "design": {"substrate": "SrPd2", "film": "Al", "fit": 1}, "method": "One abrupt interface between two stoichiometric slabs in vacuum, at 0 K, with the film strained to the substrate. Indices are on the axes of each space group's standard setting. Each crystal was relaxed beforehand in r²SCAN+rVV10 in VASP. The learned potential PET-MAD ranked its faces and endings, and with D3 chose the arrangement, and but for magnetic metals and some other magnets set the film's thinning and inner displacements and each slab's far face, which DFT holds as they are. r²SCAN+rVV10 in our DFT code (PAW, 480 eV, dipole correction) relaxed up to 6 Å on each side of the interface, and the same atoms of each slab alone, for up to three pairs of endings. The values are those of the pair with the highest work of separation less the cost of its two cuts, which is the potential's less what the bare slabs gain in DFT.", "check_against_measurements": {"summary": "The works were compared with published values for 30 pairs. The 6 pairs of solid elements, whose values rest on estimated surface energies, were 0.27 J/m² off (root mean square), but the 24 of a metal on a carbide, nitride or boride, mostly measured as liquid drops and then raised by 28% (the median by which the solid metals' calculated surface energies exceed their liquids' measured surface tensions), were 1.3 J/m² too high on average, and their differences hardly beat predicting none (1.15 against 1.26 J/m²). The work functions of 41 faces, nearly all of elements, were 0.31 eV off, and 0.11 eV too low on average. Works between other compounds, and the distance, are unchecked. About a fifth of the library was added after this comparison: most of its magnets, ordered alloys and semimetals, every crystal of over 24 atoms, and those with Pr, Nd or a noble gas.", "properties": {"work of separation": {"bar": "missed, with an error in a change of 1.18 J/m², against a bar of 0.45 and 1.44 for predicting no change", "least_change_taken_as_resolved": "1.45 J/m²"}, "contact potential": {"bar": "missed, with an error in a change of 0.41 eV, against a bar of 0.30 and 0.82 for predicting no change", "least_change_taken_as_resolved": "0.45 eV"}}}, "warnings": ["Nothing tests how far the two crystals would react in time, or whether this interface could be grown. Other faces, endings or oxygen contents can give very different values."], "caution": "Some of these results are doubtful; see the notes after them.", "substrate": {"formula": "SrPd2", "space_group": "Fd-3m", "lattice_lengths_A": [7.834, 7.834, 7.834], "face": "(111)", "cells_in_the_ending": 1, "outer_planes_before_relaxing": "Pd, Sr at 0.6 Å, Pd₃ at 2.3 Å", "on_the_relaxed_bare_face": "each element's outermost atom lies at a depth of 0.0 Å for Pd and 0.3 Å for Sr", "bare_work_function_eV": 2.9}, "film": {"formula": "Al", "space_group": "Fm-3m", "lattice_lengths_A": [3.978, 3.978, 3.978], "face": "(111)", "cells_in_the_ending": 1, "outer_planes_before_relaxing": "Al, Al at 2.3 Å", "note": "The lattice lengths are the unstrained crystal's, and the bare levels the strained film's.", "bare_work_function_eV": 4.04}, "fit": "4 cells of Al(111) on 1 of SrPd₂(111), with [1-10] along [10-1], in 26.6 Å² and 42 atoms; the film is strained by −1.5% and −1.5% in the plane and +1.4% along its normal", "values": {"work_of_separation_J_per_m2": 2.53, "shortest_distance_across_A": 2.48, "contact_potential_eV": 1.14}, "standard_errors": {}, "definitions": {"work_of_separation_J_per_m2": "The energy to part the interface into two relaxed slabs, with the film still strained.", "shortest_distance_across_A": "The shortest distance between an atom of the substrate and one of the film.", "contact_potential_eV": "The film's work function less the substrate's, on the bare faces that join."}, "search": ["the learned potential PET-MAD, with D3's dispersion, relaxed 32 placings of 2 pairs of endings, and has a work of separation of 2.71 J/m² for this one", "SrPd₂ ends, before relaxing and in one cell of its face, in Pd, Sr at 0.6 Å, Pd₃ at 2.3 Å"], "other_endings": [], "bonding": "shortest distance across 2.48 Å (Al–Pd, the film's atom first); contacts within 1.17 times their covalent radii and 0.7 Å of both atoms' shortest: Al–Pd 22.6 per nm² at 2.48–2.59 Å, Al–Sr 11.3 per nm² at 3.24–3.26 Å", "structure": {"cell_A": [[5.539, 0.0, 0.0], [-2.77, 4.797, 0.0], [0.0, 0.0, 40.32]], "symbols": "Sr Pd Pd Pd Sr Pd Sr Pd Pd Pd Sr Pd Sr Pd Pd Pd Sr Pd Al Al Al Al Al Al Al Al Al Al Al Al Al Al Al Al Al Al Al Al Al Al Al Al", "substrate_atoms": 18, "positions_from_the_learned_potential_A": [[0.0, 3.2, 6.93], [4.16, 0.8, 8.55], [1.37, 0.79, 8.55], [2.77, 3.21, 8.55], [-0.0, 3.2, 10.27], [2.77, 1.6, 10.79], [2.77, 4.8, 11.36], [1.38, 2.4, 13.05], [-1.38, 2.4, 13.05], [2.77, 0.0, 13.05], [5.54, 0.0, 14.73], [0.0, 3.2, 15.31], [2.77, 1.6, 15.78], [-1.38, 3.99, 17.6], [1.39, 3.98, 17.61], [0.0, 1.59, 17.59], [2.77, 1.59, 19.05], [0.02, 0.02, 19.98], [2.79, 1.62, 33.39], [-1.36, 2.42, 31.05], [2.79, 3.22, 28.72], [2.79, 1.63, 26.4], [-1.34, 2.44, 24.08], [2.78, 3.18, 21.85], [0.02, 1.62, 33.39], [1.41, 2.42, 31.05], [0.02, 3.22, 28.72], [0.02, 1.63, 26.4], [1.38, 2.43, 24.08], [-0.0, 3.17, 19.64], [1.4, 4.01, 33.39], [0.02, 0.02, 31.05], [4.18, 0.83, 28.72], [1.41, 4.02, 26.4], [0.02, 0.02, 24.11], [4.15, 0.85, 21.85], [-1.37, 4.01, 33.39], [2.79, 0.02, 31.05], [1.41, 0.83, 28.72], [-1.36, 4.02, 26.4], [0.02, 4.79, 24.08], [1.44, 0.83, 21.85]], "relaxed_positions_A": [[0.0, 3.2, 6.93], [4.16, 0.8, 8.55], [1.37, 0.79, 8.55], [2.77, 3.21, 8.55], [-0.0, 3.2, 10.27], [2.77, 1.6, 10.79], [2.77, 4.8, 11.36], [1.38, 2.4, 13.05], [-1.38, 2.4, 13.05], [2.77, 0.0, 13.05], [5.54, -0.0, 14.73], [0.0, 3.2, 15.31], [2.77, 1.6, 15.78], [-1.38, 3.99, 17.6], [1.39, 3.99, 17.61], [0.0, 1.59, 17.59], [2.77, 1.59, 19.05], [0.01, 0.02, 19.99], [2.8, 1.6, 33.45], [-1.35, 2.41, 31.11], [2.8, 3.21, 28.79], [2.8, 1.61, 26.46], [-1.35, 2.43, 24.12], [2.79, 3.19, 21.86], [0.03, 1.6, 33.45], [1.42, 2.41, 31.11], [0.03, 3.21, 28.79], [0.03, 1.61, 26.46], [1.37, 2.44, 24.11], [-0.0, 3.18, 19.63], [1.42, 4.0, 33.45], [0.03, 0.01, 31.11], [4.19, 0.81, 28.79], [1.42, 4.01, 26.46], [0.01, 0.03, 24.16], [4.15, 0.84, 21.86], [-1.35, 4.0, 33.45], [2.8, 0.01, 31.11], [1.42, 0.81, 28.79], [-1.35, 4.01, 26.46], [0.01, 4.8, 24.12], [1.43, 0.82, 21.86]], "largest_force_eV_per_A": 0.019}, "notes_on_the_results": {"warnings": ["The joined cell has rearranged, moving an atom of Al in Al by 2.2 Å, and another search could end elsewhere."]}, "run_times": ["structure search with the learned potential PET-MAD and D3 (42 atoms): 77 s on 16 vCPUs (AMD EPYC).", "r²SCAN+rVV10 relaxation of a slab in our DFT code, 2 runs (18 to 42 atoms): 51 to 263 s each on 16 vCPUs (AMD EPYC, Intel Xeon).", "r²SCAN+rVV10 single point of a slab in our DFT code, 2 runs (18 to 42 atoms): 57 to 324 s each on 16 vCPUs (AMD EPYC, Intel Xeon).", "r²SCAN+rVV10 relaxation of a slab in our DFT code (24 atoms): 18 s on 16 vCPUs (AMD EPYC).", "r²SCAN+rVV10 single point of a slab in our DFT code (24 atoms): 16 s on 16 vCPUs (Intel Xeon)."]}